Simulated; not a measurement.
{"formula": "YScN2", "space_group": "P4/mmm", "property": "Seebeck coefficient against doping and temperature", "of": {"carriers": "electrons"}, "method": {"name": "Boltzmann equation at a constant relaxation time, on r²SCAN's bands with spin–orbit coupling", "program": "The DFT code and BoltzTraP2 26.3.1", "known_error": "In our tests on 18 doped crystals with gaps under 1 eV in r²SCAN, it missed 76 measured coefficients by 24 μV/K in the median, and nine in ten by under 100."}, "notes": ["BoltzTraP2 interpolated the bands from 291 k-points that symmetry leaves distinct, and misses further points near the edges by about 1 meV.", "The undoped values hang on the gap, and the coefficient above all on the assumption that electrons and holes have the same relaxation time. At 300 K they hold only for a perfect crystal, since a real one's defects can outnumber so few carriers.", "Each mass is that of one parabolic band with as many electrons and the same conductivity or Seebeck coefficient. Those are of the electrons alone, and count the undoped crystal's own among them.", "The values without an axis are for grains of all orientations side by side.", "While one sign of carrier conducts, the coefficient depends on how the relaxation time changes with energy, and not on its length. The second set of values has scattering in proportion to the density of states, which in doped crystals missed measurements by more, nearly always falling short, and sometimes had the wrong sign.", "The highest power factor is sought among the dopings of 10¹⁷ to 10²¹ per cm³ that give the coefficient the carriers' own sign, and leave the Fermi level within 0.5 eV of the gap.", "Doping only moves the Fermi level in the static crystal's bands, which is crude at 10²¹ per cm³. Phonon drag and polarons are left out, and whether the crystal can be so doped or so heated isn't calculated."], "caution": "Some of these results are doubtful; see the notes after them.", "structure": {"cell": {"a": 3.34, "c": 4.71}, "sites": [["Y", "1a", 0, 0, 0], ["Sc", "1d", 0.5, 0.5, 0.5], ["N", "1b", 0, 0, 0.5], ["N", "1c", 0.5, 0.5, 0]], "relaxed_in": "r²SCAN", "starting_structure": "a calculated one from the Open Quantum Materials Database"}, "values": {"net_doping_per_cm3": [1e+18, 1e+19, 1e+20, 1e+21], "seebeck_coefficient_microvolt_per_K": {"300 K": [-446, -252, -92, -24], "600 K": [-319, -336, -160, -48], "900 K": [-136, -252, -206, -71]}, "seebeck_coefficient_with_scattering_by_density_of_states_microvolt_per_K": {"300 K": [-390, -202, -58, -10], "600 K": [-345, -284, -113, -21], "900 K": [-217, -257, -154, -34]}, "seebeck_coefficient_by_axis_microvolt_per_K": {"a": {"300 K": [-444, -251, -92, -25], "600 K": [-322, -335, -160, -49], "900 K": [-138, -253, -206, -72]}, "c": {"300 K": [-449, -254, -92, -23], "600 K": [-313, -336, -160, -47], "900 K": [-130, -249, -206, -70]}}, "conductivity_over_relaxation_time_1e18_per_ohm_m_s": {"300 K": [0.11, 1.1, 11, 80], "600 K": [0.2, 1.1, 10, 79], "900 K": [1.2, 1.6, 9.6, 77]}, "conductivity_over_relaxation_time_by_axis_1e18_per_ohm_m_s": {"a": {"300 K": [0.11, 1.1, 10, 79], "600 K": [0.2, 1.1, 10, 79], "900 K": [1.1, 1.6, 9.5, 77]}, "c": {"300 K": [0.11, 1.1, 11, 80], "600 K": [0.21, 1.1, 10, 79], "900 K": [1.2, 1.6, 9.8, 78]}}, "undoped_seebeck_coefficient_microvolt_per_K": {"300 K": -304, "600 K": -166, "900 K": -115}, "undoped_seebeck_coefficient_with_scattering_by_density_of_states_microvolt_per_K": {"300 K": -402, "600 K": -264, "900 K": -207}, "undoped_seebeck_coefficient_by_axis_microvolt_per_K": {"a": {"300 K": -326, "600 K": -172, "900 K": -118}, "c": {"300 K": -262, "600 K": -156, "900 K": -109}}, "undoped_conductivity_over_relaxation_time_1e18_per_ohm_m_s": {"300 K": 0.00098, "600 K": 0.16, "900 K": 1.1}, "undoped_conductivity_over_relaxation_time_by_axis_1e18_per_ohm_m_s": {"a": {"300 K": 0.00097, "600 K": 0.16, "900 K": 1.1}, "c": {"300 K": 0.001, "600 K": 0.16, "900 K": 1.2}}, "undoped_carriers_of_each_sign_per_cm3": {"300 K": 5800000000000000.0, "600 K": 1e+18, "900 K": 7.6e+18}, "fermi_level_above_the_conduction_band_bottom_eV": {"300 K": [-0.07, 0.0, 0.11, 0.44], "600 K": [-0.17, -0.07, 0.08, 0.43], "900 K": [-0.18, -0.13, 0.04, 0.42]}, "conductivity_mass_in_electron_masses": {"300 K": [0.25, 0.25, 0.27, 0.35], "600 K": [0.27, 0.27, 0.28, 0.36], "900 K": [0.28, 0.29, 0.3, 0.36]}, "seebeck_mass_in_electron_masses": {"300 K": [0.69, 0.69, 0.7, 0.8], "600 K": [0.71, 0.71, 0.72, 0.81], "900 K": [0.73, 0.73, 0.74, 0.82]}, "highest_power_factor_over_relaxation_time_1e10_W_per_m_K2_s": {"300 K": 9.7, "600 K": 26, "900 K": 47}, "doping_at_that_power_factor_per_cm3": {"300 K": 5e+19, "600 K": 1e+20, "900 K": 3e+20}, "seebeck_coefficient_at_that_power_factor_microvolt_per_K": {"300 K": -137, "600 K": -135, "900 K": -134}, "gap_of_these_bands_eV": 0.41}, "ground_state": {"method": "r²SCAN", "program": "dft", "energy_above_hull_meV_per_atom": 97, "magnetic_order": "none"}, "notes_on_the_results": {"notes": ["The undoped crystal's own electrons and holes change the coefficient by 10 μV/K or more up to 10¹⁸ per cm³ at 600 K and up to 10¹⁹ at 900 K, and the second set's often at heavier doping and lower temperature too. Those values hang on the gap, and on giving electrons and holes the same relaxation time. r²SCAN usually makes a gap too narrow. HSE06 gives these bands a gap of 0.97 eV.", "The bands have a gap of 0.41 eV, against a gap of 0.43 eV without spin–orbit coupling.", "Within 0.3 eV of their bottom, the conduction bands have minima at Γ (one valley) and at M (one valley, shared by 2 bands). Valleys with a barrier of under 15 meV between them count as one.", "The remaining notes are on the crystal's structure and ground state.", "Another structure of this formula, one from the Materials Project in space group R-3m, lies 39 meV per atom below the crystal.", "In r²SCAN, a gap as narrow as this crystal's is often half the real one, or less."]}, "run_times": {"this_property": ["r²SCAN+SOC single point with band energies, 4 runs (4 atoms, 360 k-points): from 19 s (bands at 44 k-points) to 23 s (bands at 100 k-points) on 4 vCPUs (Intel Xeon), summing to 85 s.", "BoltzTraP2, band interpolation and Boltzmann transport (4 atoms, 7 bands, 291 irreducible k-points): 27 s on 4 vCPUs (AMD EPYC).", "BoltzTraP2, band interpolation and search for valleys (4 atoms, 7 bands, 291 irreducible k-points): 27 s on 4 vCPUs (AMD EPYC).", "Together these used 9.3 vCPU-minutes."]}}